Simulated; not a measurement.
{"formula": "Na2SrCeF8", "space_group": "I-4m2", "property": "orbital make-up of the electronic states", "method": {"name": "r²SCAN, with Löwdin's projections of the states", "program": "our DFT code", "known_error": "In our tests on 61 crystals, our DFT code and VASP agreed within 0.05 eV on a centre and 1 point on a share nine times in ten, but another choice of orbitals often changes a share by 10 to 60% of itself, and typically moves a centre by 0.1 eV, or by 0.3 for an early metal's d and 0.7 for a metal's p."}, "notes": ["Our DFT code projects the states on free atoms' orbitals, made orthogonal by Löwdin's method, and our own script averages over energy, so counts and shares are approximate.", "A shell's centre is the mean energy of the middle 80% of its filled states, over all its element's atoms, and its marks are the means around their 10% and 90% points. Its count includes its share of the bonds, so a formally empty shell has one too.", "What a shell has below the lowest energy that is counted, as in the 2s bands of N, O and F, is left out, so its count can be short.", "Energies are from the valence-band top, and states are counted down to −12 eV. A shell may have gaps between its marks, so its centre is a mean and needn't be a level. Weight in a distant band can pull a mark far out, and the centre too.", "The shares of the highest filled and the lowest empty state are means over any states that are degenerate with them. Those within 0.3 eV can differ, since a flatter band nearby can outweigh that state.", "The rest of the states lies in shells that aren't named, such as most elements' outer s, or in no orbital, as between the atoms. Most metals' empty p shells aren't projected on, so their neighbours' counts and shares take in part of that weight.", "The empty d shell of Sr is projected on for the shares, and not for the counts.", "The d shells of Sr and Ce are wide enough to take in part of the neighbours' states, so their weight in the filled states can be too high.", "These states are calculated without spin–orbit coupling, which would split Ce 4f.", "The remaining notes are on the crystal's structure and ground state.", "The gap of a halide in r²SCAN is typically 25 to 35% too narrow, by our tests."], "structure": {"cell": {"a": 5.54, "c": 11.161}, "sites": [["Na", "2a", 0, 0, 0], ["Na", "2c", 0, 0.5, 0.25], ["Sr", "2b", 0, 0, 0.5], ["Ce", "2d", 0, 0.5, 0.75], ["F", "16j", 0.2354, 0.2615, 0.868]], "relaxed_in": "r²SCAN", "starting_structure": "a calculated one from the Alexandria database"}, "values": {"filled_shells": {"Ce 5d": {"electrons_per_atom": 1.1, "centre_eV": -2.29, "lower_mark_eV": -2.5, "upper_mark_eV": -1.8}, "Ce 4f": {"electrons_per_atom": 0.8, "centre_eV": -1.14, "lower_mark_eV": -1.9, "upper_mark_eV": -0.5}, "F 2p": {"electrons_per_atom": 5.6, "centre_eV": -1.21, "lower_mark_eV": -2.3, "upper_mark_eV": -0.3}}, "shares_within_0.3_eV_of_the_valence_band_top_percent": {"F 2p": 99, "the rest": 1}, "shares_within_0.3_eV_of_the_conduction_band_bottom_percent": {"Ce 4f": 95, "F 2p": 4, "the rest": 1}, "shares_of_the_highest_filled_state_percent": {"F 2p": 100}, "shares_of_the_lowest_empty_state_percent": {"Ce 4f": 95, "F 2p": 4, "the rest": 1}}, "ground_state": {"method": "r²SCAN", "program": "our DFT code", "energy_above_hull_meV_per_atom": 0, "magnetic_order": "none"}, "run_times": {"this_property": ["Our DFT code, r²SCAN single point with density of states, 2 runs (12 atoms, 5×5×5 k-mesh, 11×11×11 k-mesh for the density of states): 18 to 30 s each on 16 vCPUs (Intel Xeon).", "Of these, the runs added for the analysis of the shells (methods run: r²SCAN) used 8.0 vCPU-minutes.", "Of these, the runs added for the analysis of the band edges (methods run: r²SCAN) used 4.8 vCPU-minutes.", "A calculation may also rest on runs that weren't added for it."]}}